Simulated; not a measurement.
{"formula": "LiHI3", "space_group": "P-1", "property": "band gap", "method": {"name": "HSE06, without phonons or spin–orbit coupling, but for the values that name the coupling", "program": "dft", "known_error": "In our tests on 150 semiconductors to which it gave 1 to 4 eV, HSE06 missed the measured gap by 0.3 eV on average, and was up to about 1 eV too narrow in ionic ones."}, "notes": ["The change that spin–orbit coupling makes to the gap is from HSE06 made self-consistent with it.", "In our tests on 16 gaps under 4 eV, HSE06 with the coupling was 0.2 eV narrower than measured on average, and it can be 1 eV narrower in an ionic crystal.", "Coordinates of k are in the reciprocal axes of the conventional cell."], "caution": "The crystal's structure or ground state is in some doubt; see the notes after the results.", "structure": {"cell": {"a": 4.405, "b": 5.608, "c": 12.575, "alpha": 96.59, "beta": 83.86, "gamma": 89.87}, "sites": [["Li", "2i", 0.2742, 0.2404, 0.4571], ["H", "2i", 0.2363, 0.6147, 0.8282], ["I", "2i", 0.1386, 0.8487, 0.7679], ["I", "2i", 0.2702, 0.725, 0.4043], ["I", "2i", 0.5963, 0.692, 0.0662]], "relaxed_in": "r²SCAN+rVV10", "starting_structure": "a calculated one from the Alexandria database"}, "values": {"band_gap_eV": 2.48, "gap_type": "indirect", "valence_top_at": "zone-boundary point k = (0, 0, 0.5)", "conduction_bottom_at": "zone-boundary point k = (0.5, 0, 0.5)", "least_direct_gap_eV": 2.74, "least_direct_gap_at": "zone-boundary point k = (0, 0, 0.5)", "band_gap_with_spin_orbit_eV": 2.26, "least_direct_gap_with_spin_orbit_eV": 2.54}, "ground_state": {"method": "r²SCAN+rVV10", "program": "dft", "energy_above_hull_meV_per_atom": 26, "band_gap_eV": 1.88, "band_gap_with_spin_orbit_eV": 1.67, "magnetic_order": "none"}, "notes_on_the_results": {"notes": ["The remaining notes are on the crystal's structure and ground state.", "The crystal's relaxation moved far from the starting structure."]}, "run_times": {"this_property": ["HSE06 single point with band energies, 2 runs (10 atoms): 13 s (12 k-points, bands at 3 k-points) and 38 s (32 k-points, bands at 6 k-points) on 16 vCPUs (Intel Xeon).", "HSE06+SOC single point with band energies (10 atoms, 12 k-points, bands at 3 k-points): 39 s on 16 vCPUs (AMD EPYC).", "Together these used 24 vCPU-minutes."]}}